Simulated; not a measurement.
{"formula": "CdTe", "space_group": "P6_422", "property": "point defect", "of": {"defect": "Y on Cd's site"}, "method": {"name": "r²SCAN+rVV10 supercell at one k-point, searched from several starting structures in PBEsol, corrected for its size, and set against HSE06's band edges", "program": "VASP 6.6.1, with our DFT code for the band edges and the permittivity, and pydefect 0.10.1 for the correction"}, "notes": ["Charges from +1 to −1 were calculated, in a supercell of 54 atoms whose images lie 13.0 Å apart. There, at one mean-value k-point, away from Γ, VASP relaxed 13 defect structures with PBEsol, and then, with r²SCAN+rVV10, the best at each charge that the defect held. A relaxation stops, often at its first step in the second functional, once it is predicted to gain under 4 meV more in the first or 8 meV in the second, and that gain is counted. One that runs out of steps may have up to 50 meV left. The size correction (after Kumagai and Oba) uses a static permittivity of 17.2 to 17.9 by axis.", "Only the nearest neighbours are listed, so longer bonds may be left out.", "The remaining notes are on the crystal's structure and ground state.", "A real form can lie above another if it is made at high pressure or temperature. DFT can also misrank two forms, as r²SCAN puts rutile above anatase, and hcp Co above bcc.", "Without spin–orbit coupling, a narrow gap in r²SCAN+rVV10 of a compound of Sb, Te, Hg or Tl can be too wide as well as too narrow."], "caution": "Some of these results are doubtful; see the notes after them.", "values": {"host_band_gap_eV": 0.92, "stable_charges": [1, 0], "transition_levels": [{"charges": "+1/0", "above_valence_band_eV": 0.92, "below_conduction_band_eV": 0.0, "kind": "shallow donor"}], "formation_energy_with_fermi_level_at_valence_band_top_eV": {"+1": 0.03, "0": 0.95}, "formation_energy_with_fermi_level_in_mid_gap_eV": 0.49, "growth_for_these_energies": {"favours_the_defect": "most", "chemical_potentials_from_elements_at_0_K_eV": {"Y": -2.88, "Cd": 0.0}, "in_equilibrium_with": ["elemental Cd", "solid Y₂CdTe₄ (structure by analogy)"]}}, "structure": {"cell": {"a": 4.526, "c": 10.426}, "sites": [["Cd", "3c", 0.5, 0, 0], ["Te", "3d", 0.5, 0, 0.5]], "relaxed_in": "r²SCAN+rVV10", "starting_structure": "a calculated one from the Materials Project"}, "ground_state": {"method": "r²SCAN+rVV10", "program": "our DFT code", "energy_above_hull_meV_per_atom": 72, "magnetic_order": "none"}, "notes_on_the_results": {"notes": ["Aligned by the mean electrostatic potential, HSE06's valence-band top lies 0.20 eV below r²SCAN+rVV10's, and its conduction-band bottom 0.10 eV above r²SCAN+rVV10's, whose gap is 0.62 eV with the supercell's settings. These values leave out spin–orbit coupling, which narrows the ground state's gap by 0.09 eV. Unless it is said below, a deep level stays put while those edges move, so its depth changes by that edge's shift.", "The level (+1/0) is shallow: no deeper state of its electron was found by a search that began in PBEsol, and a hydrogen-like model with a calculated band mass of 0.089 free-electron masses binds it by under 0.01 eV.", "At a charge of +1, it has 6 Te at 2.98 to 3.25 Å, where Cd had 4 Te at 2.85 Å, and lies 1.1 Å off the site.", "At a charge of −1 the extra electrons spread widely from each of the search's usual starting structures that settled in PBEsol, whose conduction band lies too low. So four distorted starting structures were relaxed again at a k-point where that band lies 0.36 eV higher. The lowest structure that kept those electrons localised wasn't the best at that charge back at the usual k-point. A DX centre isn't ruled out.", "With the Fermi level at the valence-band top, the formation energy is 3.44 eV at a charge of −1. By these runs that charge is never stable, and in a larger cell the defect may not keep it.", "The remaining notes are on the crystal's structure and ground state.", "The crystal's relaxation began in space group P3_121 with 6 atoms in the primitive cell, and ended within 0.03 Å of the higher symmetry of space group P6_422.", "The crystal lies 72 meV per atom above another structure of this formula, a measured one (COD 9008840) in space group F-43m."], "on_the_method": {"known_error": "Twenty donors' levels were 0.15 eV from measured ones on average, but the seven deeper than 0.1 eV were 0.4 off and the worst 1.4; formation energies were 0.5 eV off for Schottky and Frenkel pairs, nearly all in halides, and a like calculation of neutral oxygen vacancies was 0.8 eV off."}}, "run_times": {"this_property": ["Our DFT code, r²SCAN single point, 2 runs (6 atoms): 9 s (75 k-points) and 12 s (243 k-points) on 4 vCPUs (AMD EPYC).", "Our DFT code, r²SCAN single point with band energies, 2 runs (6 atoms, 144 k-points): 11 s (bands at 6 k-points) and 19 s (bands at 70 k-points) on 4 vCPUs (AMD EPYC).", "Our DFT code, HSE06 single point with band energies (6 atoms, 72 k-points, bands at 1 k-point): 45 s on 16 vCPUs (AMD EPYC).", "Our DFT code, r²SCAN single point with band energies (6 atoms, 144 k-points, bands at 4 k-points): 11 s on 4 vCPUs (AMD EPYC).", "Our DFT code, r²SCAN DFPT Γ-point phonons, permittivity and Born charges with their ground state (6 atoms, 144 k-points, further k-points of its own for the field's response): 56 s on 16 vCPUs (AMD EPYC).", "pydefect, finite-size charge corrections, 12 runs: 2 to 3 s each on 4 vCPUs (AMD EPYC), summing to 32 s.", "Its runs, timed or not, include those on the perfect crystal, and any on an element, but not those behind its hull of competing phases."]}}